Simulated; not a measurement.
{"subject": "Segregation of P in place of Al to the Σ3 (112)[1-10] symmetric tilt boundary of Al3Sc (L12)", "series": ["Guests in place of Al at the Σ3 (112)[1-10] symmetric tilt boundary of Al3Sc (L12), in which the guest changes", "P in place of Al at the grain boundaries of Al3Sc (L12), in which the boundary changes"], "method": "Plane-wave PAW r²SCAN, at a cutoff of 330 eV, with no spin–orbit coupling, zero-point energy or entropy. The periodic cell has 240 sites and one guest for every 1.64 nm² of the boundary, 13.6 Å from its images. Its size is fixed, and its second boundary, whose atoms are held, is 12.8 Å away. The learned potential PET-MAD proposed forms at the boundary from 87 starts. r²SCAN relaxed 8 of those forms, mostly the likeliest to be lowest. The perfect crystal, in a cell of 108 sites, was searched likewise. Throughout, the perfect crystal included, the guest replaces one Al atom. It may prefer another sort of site, which isn't compared here. A guest beside a vacancy wasn't tried, and a large one may lie lower there. Relaxations ran to 0.015 eV/Å, looser than the program's default, on 2 k-points with a Gaussian smearing of 0.25 eV. Each energy is a single point on 15 k-points, at a smearing of 0.15 eV, with a search for lower electronic states, extrapolated to no smearing. In those the program solves a few k-points and interpolates to the rest, which isn't its default, and the search's trials take a coarser mesh. The other cells' meshes are about as dense. The other methods are such single points on r²SCAN's lowest structures, scaled to their own volume of Al3Sc: PBEsol (300 eV, lengths × 0.9961) and RPBE (300 eV, lengths × 1.0128). Neighbours are an element's atoms up to 1.25 times as far as its nearest. A segregation energy is a form's energy less that of the guest's lowest form in the perfect crystal, so a negative one means that the boundary binds it. Whether the guest would dissolve or precipitate isn't tested.", "known_errors": "In our tests on 6 cases in conducting compounds, twice the area moved the lowest segregation energy by 0.03 eV on average (3% of the mean size, and at most 0.05 eV), and the change in the work of separation by 0.02 eV on average (2% of the mean size, and at most 0.03 eV). Harder searches on other potentials found a form over 0.05 eV lower, in the bulk or at the boundary, in 1 of 20 random cases, and on the faces in 1 of 20. The wider cells were of NiAl, RuAl and TiN, the searches were in those, ZrN and TaN, and neither had a silicide or an antisite.", "lab_check": "Too few measurements could be compared to pass or fail our segregation energies in conducting compounds. Against the only one, a loosely measured free energy in NiAl, r²SCAN bound the guest too strongly, by 438% of the measured size.", "clean_boundary": {"method": "r²SCAN", "crystal": "L12", "sigma": 3, "disorientation_deg": 60.0, "energy_J_m2": 0.94, "excess_volume_A": 0.29, "roomiest_hole_radius_A": 2.17, "roomiest_hole_radius_in_the_bulk_A": 2.04, "repeat_in_coincidence_cells": 2, "found_by": "A search of 9,263 trials on interatomic potentials, ranked by the learned PET-MAD, varied the grains' slide, the boundary's number of atoms and its repeat, at the crystal's composition. r²SCAN relaxed the lowest candidates, and this is the lowest of those that ended soundly, or the simplest that ties with it. Another form lies within 3% of its energy."}, "in_the_perfect_crystal": [{"form": "in place of Al", "r²SCAN": {"site_without_the_guest": {"neighbours": "4 Sc at a mean 2.89 Å and 8 Al at a mean 2.89 Å", "Voronoi_volume_A3": 17.1}, "guest_to_neighbours_A": {"Sc": [2.77, 2.77, 2.77, 2.77], "Al": [2.94, 2.94, 2.94, 2.94, 2.95, 2.95, 2.95, 2.95]}, "guest_Voronoi_volume_A3": 16.9, "largest_move_of_the_host_A": 0.12, "guest_Bader_charge_e": -1.65}}], "at_the_boundary": [{"form": "in place of Al, 0.4 Å from the plane", "such_places_per_nm2": 2.44, "r²SCAN": {"site_without_the_guest": {"neighbours": "6 Al at a mean 2.80 Å and 4 Sc at a mean 2.84 Å", "Voronoi_volume_A3": 17.3}, "guest_to_neighbours_A": {"Sc": [2.63, 2.66, 2.72, 2.78], "Al": [2.73, 2.73, 2.75, 2.88, 3.01, 3.07]}, "guest_Voronoi_volume_A3": 16.8, "largest_move_of_the_host_A": 0.15, "guest_Bader_charge_e": -1.95, "segregation_energy_eV": -1.22}}, {"form": "in place of Al, 0.3 Å from the plane", "such_places_per_nm2": 2.44, "r²SCAN": {"site_without_the_guest": {"neighbours": "7 Al at a mean 2.82 Å and 3 Sc at a mean 2.80 Å", "Voronoi_volume_A3": 17.1}, "guest_to_neighbours_A": {"Al": [2.59, 2.69, 2.72, 2.86, 2.94, 2.97, 3.13], "Sc": [2.65, 2.65, 2.77]}, "guest_Voronoi_volume_A3": 16.7, "largest_move_of_the_host_A": 0.17, "guest_Bader_charge_e": -1.95, "segregation_energy_eV": -1.03}}, {"form": "in place of Al, 0.9 Å from the plane", "such_places_per_nm2": 1.22, "r²SCAN": {"site_without_the_guest": {"neighbours": "3 Sc at a mean 2.91 Å and 10 Al at a mean 3.05 Å", "Voronoi_volume_A3": 18.5}, "guest_off_that_site_A": 0.44, "guest_to_neighbours_A": {"Sc": [2.67, 2.67, 2.74], "Al": [2.73, 2.73, 2.85, 2.86, 2.93, 2.93]}, "guest_Voronoi_volume_A3": 18.2, "largest_move_of_the_host_A": 0.19, "guest_Bader_charge_e": -1.72, "segregation_energy_eV": -0.83}}, {"form": "in place of Al, 0.9 Å from the plane", "such_places_per_nm2": 2.44, "r²SCAN": {"site_without_the_guest": {"neighbours": "8 Al at a mean 2.86 Å and 3 Sc at a mean 3.00 Å", "Voronoi_volume_A3": 17.8}, "guest_to_neighbours_A": {"Al": [2.58, 2.59, 2.81, 2.81, 2.93, 3.11, 3.16], "Sc": [2.78, 2.86, 2.92]}, "guest_Voronoi_volume_A3": 17.4, "largest_move_of_the_host_A": 0.15, "guest_Bader_charge_e": -1.88, "segregation_energy_eV": -0.62}}, {"form": "in place of Al, 0.9 Å from the plane", "such_places_per_nm2": 2.44, "r²SCAN": {"site_without_the_guest": {"neighbours": "7 Al at a mean 2.87 Å and 4 Sc at a mean 2.96 Å", "Voronoi_volume_A3": 17.9}, "guest_to_neighbours_A": {"Al": [2.62, 2.7, 2.77, 2.85, 2.93], "Sc": [2.73, 2.77, 2.93, 2.96]}, "guest_Voronoi_volume_A3": 17.7, "largest_move_of_the_host_A": 0.16, "guest_Bader_charge_e": -1.86, "segregation_energy_eV": -0.62}}, {"form": "in place of Al, 1.8 Å from the plane", "such_places_per_nm2": 2.44, "r²SCAN": {"site_without_the_guest": {"neighbours": "7 Al at a mean 2.84 Å and 4 Sc at a mean 2.99 Å", "Voronoi_volume_A3": 17.8}, "guest_to_neighbours_A": {"Al": [2.54, 2.67, 2.7, 2.77, 2.97], "Sc": [2.81, 2.89, 2.91, 2.98]}, "guest_Voronoi_volume_A3": 17.4, "largest_move_of_the_host_A": 0.15, "guest_Bader_charge_e": -1.94, "segregation_energy_eV": -0.5}}, {"form": "in place of Al, 1.9 Å from the plane (the tightest site)", "such_places_per_nm2": 1.22, "r²SCAN": {"site_without_the_guest": {"neighbours": "8 Al at a mean 2.81 Å and 3 Sc at a mean 2.88 Å", "Voronoi_volume_A3": 16.6}, "guest_to_neighbours_A": {"Al": [2.65, 2.65, 2.67, 2.67, 2.87, 2.88, 3.19, 3.2], "Sc": [2.77, 2.78, 2.82]}, "guest_Voronoi_volume_A3": 16.4, "largest_move_of_the_host_A": 0.18, "guest_Bader_charge_e": -2.02, "segregation_energy_eV": -0.47}}, {"form": "in place of Al, 2.3 Å from the plane (the roomiest site)", "such_places_per_nm2": 2.44, "r²SCAN": {"site_without_the_guest": {"neighbours": "7 Al at a mean 2.92 Å and 4 Sc at a mean 3.08 Å", "Voronoi_volume_A3": 18.9}, "guest_off_that_site_A": 0.34, "guest_to_neighbours_A": {"Sc": [2.7, 2.71, 2.8], "Al": [2.79, 2.82, 2.83, 2.87, 2.93, 3.03, 3.04]}, "guest_Voronoi_volume_A3": 18.3, "largest_move_of_the_host_A": 0.2, "guest_Bader_charge_e": -1.69, "segregation_energy_eV": -0.46}}], "lowest_form": {"segregation_energy_eV": {"r²SCAN": -1.22, "PBEsol": -1.1, "RPBE": -1.04}, "agreement": "The methods agree on the sign. In r²SCAN, PBEsol and RPBE the boundary binds the guest. They span 0.18 eV, or 15% of the largest."}, "cohesion": {"method": "The cell is parted at the weakest cut that was found for the clean boundary (others may be as weak) by 13 Å of vacuum, with a dipole correction, and relaxed. The change in the work of separation is the guest's energy on the faces less that in its lowest form at the boundary (Rice and Wang's measure), so a positive one strengthens it and a negative one embrittles it. This is ideal brittle parting, with no plasticity, and it matters only as far as the guest gathers there. r²SCAN relaxed 5 of the potential's forms on the faces.", "lab_check": "Too few measurements could be compared to pass or fail our changes to cohesion in conducting compounds. r²SCAN had the right sign for 0 of 2 guests that mechanical tests find to strengthen NiAl's boundaries, or for 2 of 2 with the guest left where the cut finds it. No other compound was checked.", "doubts": ["Some of these results are doubtful; see the notes after them."], "with_the_guest_in_its_lowest_form_on_or_just_under_either_face": {"form": "in place of Al, 0.7 Å beneath the outermost plane of a face that ends in Al, though open to the vacuum", "r²SCAN": {"site_without_the_guest": {"neighbours": "7 Al at a mean 2.94 Å and 3 Sc at a mean 2.83 Å"}, "guest_off_that_site_A": 1.19, "guest_to_neighbours_A": {"Al": [2.36, 2.4], "Sc": [2.68, 2.68, 2.81]}, "largest_move_of_the_host_A": 0.45, "guest_Bader_charge_e": -2.08, "change_in_work_function_eV": -0.01, "segregation_energy_eV": -1.87}, "change_in_work_of_separation_eV_per_guest": {"r²SCAN": -0.64, "PBEsol": -0.42, "RPBE": -0.64}, "at_this_coverage": {"r²SCAN": {"J_m2": -0.06, "percent_of_the_clean_work": -2.6}}, "agreement": "The methods agree on the sign. In r²SCAN, PBEsol and RPBE it lowers the work of separation of the boundary. They span 0.22 eV, or 34% of the largest.", "on_another_form": "In PBEsol the change is that of another of r²SCAN's forms there, which lies lower in that method."}, "with_the_guest_left_where_that_cut_finds_it": {"form": "in place of Al, 0.8 Å beneath the outermost plane of a face that ends in Al, though open to the vacuum", "r²SCAN": {"site_without_the_guest": {"neighbours": "4 Al at a mean 2.78 Å and 3 Sc at a mean 2.94 Å"}, "guest_to_neighbours_A": {"Al": [2.42, 2.63, 2.75], "Sc": [2.58, 2.83, 2.87]}, "largest_move_of_the_host_A": 0.28, "guest_Bader_charge_e": -2.01, "change_in_work_function_eV": -0.04, "segregation_energy_eV": -1.7}, "change_in_work_of_separation_eV_per_guest": {"r²SCAN": -0.48, "PBEsol": -0.42, "RPBE": -0.48}, "at_this_coverage": {"r²SCAN": {"J_m2": -0.05, "percent_of_the_clean_work": -2.0}}, "agreement": "The methods agree on the sign. In r²SCAN, PBEsol and RPBE it lowers the work of this parting, which isn't the easiest. They span 0.06 eV, or 12% of the largest."}, "notes_on_the_results": {"doubts": ["In r²SCAN, on the faces, the cell without the guest is magnetic, which may be an artefact."]}}, "structure": {"about": "The lowest form at the boundary, relaxed in r²SCAN, in Å, from the guest outwards. The boundary is normal to z.", "cell": [[11.559, 7.078, 0.0], [-11.559, 7.078, 0.0], [0.0, 0.0, 25.61]], "atoms": "P 0.00 0.00 0.00; Sc -1.34 -0.16 -2.26; Sc 1.42 0.01 2.24; Sc 1.45 2.27 -0.38; Al 1.51 -0.13 -2.27; Al -1.47 0.04 2.31; Al 0.06 -2.39 1.36; Sc -1.46 2.33 0.44; Al -0.07 -2.55 -1.34; Al -3.01 -0.01 -0.05; Al 3.07 -0.11 -0.02; Al 0.02 2.22 -2.95; Al 0.02 2.39 3.02; Al -2.91 -2.33 1.42; Al 2.85 -2.42 1.39; Al -2.87 -2.55 -1.32; Al 3.04 -2.51 -1.32; Al -2.86 2.18 -2.77; Al 2.98 2.23 -2.89; Al -0.08 4.53 -1.33; Al 0.04 -0.21 -4.73; Sc -1.41 -2.34 3.90; Al 0.03 0.00 4.77; Al 1.47 -2.35 3.89; Al 2.88 2.38 2.98; Al -1.42 -2.56 -3.83; Sc 1.48 -2.55 -3.81; Al -2.87 2.42 3.04; Al 0.08 4.64 1.38; Al -4.30 -0.23 -2.34; Sc -1.48 -4.66 0.41; Sc -4.32 0.06 2.35; Sc 1.47 -4.70 -0.30; Al 4.37 0.05 2.32; Sc 4.37 -0.19 -2.40; Al -4.30 2.50 0.44; Sc 4.42 2.39 0.43; Al -2.87 4.50 -1.32; Al -2.83 -0.23 -4.72; Al 0.05 -4.68 2.96; Al 2.90 0.00 4.76; Al 2.91 -0.21 -4.76; Al -2.87 0.01 4.79; Al 3.02 4.55 -1.33; Al 2.85 4.65 1.38; Al -0.01 -4.86 -2.86; Al -5.72 -0.01 -0.08; Al -2.89 4.74 1.42; Al 5.88 0.01 -0.08; Sc -1.42 2.15 -5.50; Al -1.42 4.48 -3.86; Al 1.48 2.16 -5.50; Sc 1.48 4.52 -3.84; Al -1.41 2.36 5.55; Sc 1.47 2.36 5.55; Al 2.89 -4.68 2.97; Al -2.86 -4.66 3.03; Al -4.31 -2.34 3.92; Al -2.87 -4.88 -2.73; Al 1.46 4.70 3.91; Sc -1.42 4.73 3.92; Sc 4.35 -2.35 3.92; Al -5.72 -2.33 1.42; Sc -4.30 -2.59 -3.90; Al 2.97 -4.85 -2.86; Al 4.38 -2.59 -3.85; Al -5.74 -2.56 -1.32; Al 5.85 -2.32 1.42; Al 5.84 -2.56 -1.32; Al -5.72 2.19 -2.73; Al 5.84 2.19 -2.77; Al 0.03 -2.34 6.42; Al 0.04 -2.57 -6.36; Al -5.76 2.42 3.04; Al -0.01 6.98 -0.02; Al 5.81 2.41 3.03; Al -4.30 2.13 -5.48; Sc 4.38 2.15 -5.48; Al -1.40 -0.21 -7.24; Al -2.86 -2.33 6.42; Sc 1.48 -0.20 -7.26; Al -1.41 -4.71 5.55; Sc 1.47 -4.71 5.53; Al 2.90 -2.34 6.42; Al -2.84 -2.58 -6.36; Al 4.35 2.36 5.55; Sc -4.31 2.38 5.57; Al 1.47 0.00 7.30; Al 2.92 -2.57 -6.36; Al -5.75 -0.24 -4.76; Sc -1.42 0.01 7.33; Sc -1.42 -4.92 -5.47; Al -5.76 0.01 4.80; Al 1.48 -4.92 -5.48; Al 5.80 0.01 4.79; Al 5.81 -0.25 -4.77; Sc -7.13 2.40 0.42; Al -7.20 0.05 2.31; Sc -7.21 -0.20 -2.39; Sc 7.26 0.05 2.34; Al 7.26 -0.22 -2.35; Al 7.25 2.50 0.42; Al 0.04 4.51 -6.38; Al 0.03 4.73 6.43; Al 0.03 2.16 -8.02; Al -2.85 4.49 -6.38; Al 2.92 4.51 -6.37; Al 0.04 6.86 -4.76; Al 0.04 2.38 8.04; Sc -4.30 -0.22 -7.23; Al 4.36 -0.21 -7.25; Al -2.86 4.75 6.42; Al -4.31 0.03 7.32; Al 2.91 4.73 6.43; Sc 4.36 0.01 7.32; Sc -7.21 -2.35 3.91; Al -7.18 -2.59 -3.86; Al 7.25 -2.34 3.92; Al -8.61 -0.09 -0.02; Sc 7.26 -2.60 -3.89; Al 8.65 -0.01 -0.08; Al -2.86 2.15 -8.01; Al 2.93 2.16 -8.02; Al -2.86 2.40 8.04; Al 2.90 2.38 8.04; Al -5.76 -2.34 6.42; Al 5.79 -2.33 6.42; Al -5.75 -2.59 -6.38; Al 5.81 -2.59 -6.38; Sc -7.18 2.14 -5.47; Al 0.04 -4.70 8.04; Sc -1.41 -2.57 -8.87; Al 7.26 2.13 -5.48; Al -1.43 -2.33 8.95; Al 1.48 -2.55 -8.88; Sc 1.47 -2.36 8.96; Al 0.03 -4.91 -8.01; Al -7.21 2.37 5.55; Sc 7.25 2.38 5.56; Al -2.86 -4.68 8.03; Al 2.90 -4.70 8.04; Al -2.85 -4.93 -8.01; Al 0.05 -0.24 -9.83; Al 2.92 -4.92 -8.01; Al -8.65 -0.22 -4.76; Al -8.65 -0.01 4.79; Al 8.70 0.01 4.79; Al 8.71 -0.25 -4.77; Al -0.02 -0.07 9.94; Sc -1.41 4.51 -8.88; Al 1.48 4.52 -8.89; Al -5.75 2.15 -8.01; Al 5.81 2.15 -8.01; Sc -4.31 -2.33 8.90; Al -5.76 2.40 8.04; Al -2.86 -0.26 -9.76; Al 5.80 2.40 8.03; Al -4.30 -2.57 -8.88; Al -7.20 -0.21 -7.25; Sc 4.36 -2.57 -8.88; Al 4.37 -2.33 8.95; Al -1.43 4.75 8.95; Sc 1.47 4.72 8.97; Al 2.90 -0.24 -9.83; Sc 7.26 -0.22 -7.24; Sc -7.20 0.01 7.33; Al 7.25 0.03 7.32; Al -10.08 -0.12 -2.29; Sc -10.09 -0.01 2.34; Al 2.97 -0.07 9.94; Al 10.13 0.05 2.31; Sc 10.15 -0.21 -2.39; Al -2.89 -0.04 10.05; Sc -1.41 2.35 10.41; Sc 1.48 2.16 -10.46; Al -1.43 2.11 -10.50; Al 1.47 2.28 10.51; Al -5.75 -0.26 -9.77; Al 5.81 -0.26 -9.77; Sc -4.30 2.10 -10.46; Sc -1.41 -4.73 10.41; Sc 4.36 2.35 10.41; Al -4.31 2.38 10.46; Al -5.73 -0.04 10.05; Al 4.38 2.11 -10.50; Al 5.83 -0.04 10.05; Al 1.47 -4.80 10.51; Sc 1.48 -4.92 -10.46; Al 0.08 -2.51 -11.41; Al -1.42 -4.96 -10.49; Al -7.19 -2.33 8.95; Sc 7.25 -2.33 8.90; Sc -7.20 -2.57 -8.88; Al -0.09 -2.41 11.48; Al 7.25 -2.58 -8.88; Al 0.05 6.84 -9.83; Al -2.90 -2.59 -11.38; Al 2.86 -2.51 -11.41; Al -2.88 -2.36 11.48; Al 3.03 -2.41 11.48; Al -0.02 7.00 9.94; Al 0.08 4.57 -11.41; Al -0.09 4.67 11.48; Sc -10.08 -0.20 -7.26; Al -10.09 0.00 7.31; Sc -1.48 -0.25 -12.38; Al 10.15 -0.21 -7.25; Al -11.53 0.00 4.78; Sc 10.13 0.01 7.33; Al -2.90 4.49 -11.38; Sc 1.47 -0.21 12.49; Al 2.86 4.57 -11.41; Al -2.88 4.71 11.48; Al 3.03 4.67 11.48; Sc -7.20 2.35 10.41; Al -7.18 2.11 -10.49; Sc 7.26 2.10 -10.46; Al 7.25 2.38 10.46; Al -0.01 2.24 12.79; Al -5.71 -2.59 -11.38; Al -5.74 -2.36 11.48; Al 5.85 -2.59 -11.38; Al 8.70 -0.26 -9.77; Al 5.82 -2.36 11.48; Al -8.66 -0.24 -9.83; Al -4.31 -0.34 -12.37; Al -8.59 -0.07 9.94; Sc 4.43 -0.25 -12.38; Al -2.92 2.16 12.72; Al 8.67 -0.04 10.05; Al 2.96 2.24 12.79; Al -0.01 -4.84 12.79; Al -2.92 -4.92 12.72; Al 2.96 -4.84 12.79; Al -5.69 2.16 12.72; Al 5.86 2.16 12.72; Sc -7.13 -0.25 -12.38; Al 7.25 -0.34 -12.37; Sc 10.07 -0.25 -12.38; Sc -10.09 -0.21 12.49"}, "run_times": ["relaxations with the learned potential PET-MAD, which propose the guest's sites, 3 runs (108 to 240 atoms): 86 to 759 s each on 16 vCPUs (AMD EPYC, Intel Xeon).", "r²SCAN relaxation, 12 runs (108 to 240 atoms): 29 to 243 s each on 8 vCPUs (AMD EPYC, Intel Xeon).", "r²SCAN single point, with a search for lower electronic states, in the DFT code, 2 runs (108 atoms): 216 to 226 s each on 8 vCPUs (AMD EPYC).", "PBEsol stresses of the perfect crystal, for its lattice, in the DFT code (4 atoms): 5 s on 16 vCPUs (AMD EPYC).", "PBEsol single point, with a search for lower electronic states, in the DFT code, 2 runs (108 atoms): 72 to 84 s each on 8 vCPUs (AMD EPYC).", "RPBE stresses of the perfect crystal, for its lattice, in the DFT code (4 atoms): 5 s on 16 vCPUs (AMD EPYC).", "RPBE single point, with a search for lower electronic states, in the DFT code, 2 runs (108 atoms): 68 to 97 s each on 8 vCPUs (AMD EPYC).", "r²SCAN single point, with a search for lower electronic states, in the DFT code, 4 runs (240 atoms): 43 to 85 s each on one H100.", "r²SCAN single point, with a search for lower electronic states, in the DFT code, 8 runs (240 atoms): 682 to 1,043 s each on 16 vCPUs (AMD EPYC, Intel Xeon).", "PBEsol single point, with a search for lower electronic states, in the DFT code (240 atoms): 21 s on one H200.", "PBEsol single point, with a search for lower electronic states, in the DFT code, 4 runs (240 atoms): 26 to 32 s each on one H100.", "RPBE single point, with a search for lower electronic states, in the DFT code, 2 runs (240 atoms): 23 to 36 s each on one H200.", "RPBE single point, with a search for lower electronic states, in the DFT code, 3 runs (240 atoms): 26 to 35 s each on one H100.", "r²SCAN relaxation, in which at least one calculation stopped for want of memory, 7 runs: 312 to 1,000 s each on 8 vCPUs (AMD EPYC, Intel Xeon).", "r²SCAN relaxation, 3 runs (240 atoms): 22 to 24 s each on one H200.", "r²SCAN relaxation, 3 runs (240 atoms): 523 to 1,613 s each on 16 vCPUs (AMD EPYC, Intel Xeon, Intel Xeon 6975P-C).", "r²SCAN relaxation (240 atoms): 32 s on one H100.", "r²SCAN single point, with a search for lower electronic states, in the DFT code (240 atoms): 100 s on one H200."]}